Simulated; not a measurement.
{"formula": "Li8IrO6", "space_group": "R-3", "property": "quasiparticle band gap", "method": {"name": "G₀W₀ from HSE06, without phonons or spin–orbit coupling", "program": "VASP 6.6.1 (and our DFT code for the ground state's spin–orbit coupling)", "known_error": "We have no test on such magnets, and in our tests on 15 magnetic insulators of 3d metals, G₀W₀ from HSE06 was within 0.45 eV of the measured gap, mostly an optical one, in five of divalent manganese, and 0.8 to 1.8 eV too wide in the others, but in one more, which r²SCAN leaves nearly without a gap, it was 1.1 eV too narrow."}, "notes": ["Whether the gap is direct is judged in the zone of the magnetic cell, which is twice as large as the crystal's primitive cell and folds its bands.", "Spin–orbit coupling on Ir could move the gap by tenths of an eV or more, either way.", "Excitations within a partly filled d shell can absorb light far below this gap.", "VASP gives the quasiparticle levels, in the ground state's magnetic order, and our own scripts extrapolate them in k-points and basis and interpolate them between k-points.", "The remaining notes are on the crystal's structure and ground state.", "The magnetic orders were compared without spin–orbit coupling, which is strong on Ir, and can change which is lowest.", "r²SCAN can choose the wrong magnetic order, or give one to a crystal that really has none."], "caution": "Some of these results are doubtful; see the notes after them.", "structure": {"cell": {"a": 5.387, "c": 14.914}, "sites": [["Li", "6c", 0, 0, 0.3415], ["Li", "18f", 0.0159, 0.3676, 0.8827], ["Ir", "3a", 0, 0, 0], ["O", "18f", 0.0106, 0.3158, 0.0801]], "relaxed_in": "r²SCAN", "starting_structure": "a calculated one from the Materials Project"}, "values": {"band_gap_eV": 2.6, "gap_type": "indirect, but nearly direct", "least_direct_gap_eV": 2.63, "numerical_error_eV": 0.17, "band_gap_with_spin_orbit_eV": null, "band_gap_in_HSE06_eV": 1.59, "quasiparticle_weight_at_valence_top": 0.78, "quasiparticle_weight_at_conduction_bottom": 0.78}, "ground_state": {"method": "r²SCAN", "program": "Our DFT code, and our DFT code for spin–orbit coupling, in r²SCAN's locally collinear form", "energy_above_hull_meV_per_atom": 13, "band_gap_eV": 0.27, "band_gap_with_spin_orbit_eV": 0.51, "magnetic_order": "antiferromagnetic"}, "notes_on_the_results": {"notes": ["Other k-points, in another valley or along a flat band, lie so near an edge in energy that whether the gap is direct is too close to tell.", "By their charge within the atoms' spheres, the states at the top are 53% Ir d and 33% O p, and those at the bottom 68% Ir d and 17% O p. In these runs HSE06's own gap is 1.59 eV. The electrons' permittivity ε∞, in the RPA on HSE06's orbitals, is 3.2 on the finest mesh. The quasiparticles' weights Z are 0.78 at the top and 0.78 at the bottom.", "Convergence: meshes of 4 and 8 k-points, with the screening and the empty bands cut off at 100 eV, put the two edge states 2.42 eV apart. Extrapolating the mesh changes that by −0.01 eV, and extrapolating the basis by +0.19 eV. These steps are numerical, and only their sum is G₀W₀'s gap. The basis's effect was found by G₀W₀ from r²SCAN+U on a coarse mesh, in the chemical cell with parallel spins, with cutoffs of up to 400 eV, and carried to these states by a fit on their orbitals. The gap's numerical error is about ±0.17 eV, mostly from the basis.", "With spin–orbit coupling and the spins along c, the gap is 2.68 eV. The shifts are those of like states in self-consistent r²SCAN+U, at the edges' k-points and others near them in energy. That run has a U of 4 eV, starts from the collinear filling of the d orbitals, and tries no other. These values with the coupling are unsure, since on Ir the coupling may be strong enough to reorder a shell or to bring another level to the gap, which such shifts would miss.", "HSE06 can hold up moments and open a false gap in a compound of a 4d or 5d metal that is really a metal, as many ruthenates and molybdates are.", "The remaining notes are on the crystal's structure and ground state.", "Spin–orbit coupling takes the ground state's largest spin moment from 0.51 to 0.03 μB.", "The two runs' gaps are 0.53 eV with the coupling and 0.29 eV without it, and the gap that is given adds that change to the ground state's own. The spins' common axis was held where it started, and another may be lower in energy.", "With spin–orbit coupling, Ir's spin density can point many ways within each atom, and r²SCAN has no unique form for that. The run with it takes the locally collinear form, which follows the spin's direction at each point. The gap and Ir's spin can depend strongly on that choice, and on the code. The projected form, which is our DFT code's default and takes only the spin along one axis, tends to give narrower gaps, and the multicollinear form wider ones. None is known to be the most accurate."]}, "run_times": {"this_property": ["Our DFT code, r²SCAN single point with band energies (30 atoms, 400 k-points, bands at 1 k-point, spin-polarised): 77 s on 16 vCPUs (Intel Xeon).", "Our DFT code, HSE06 single point with band energies (30 atoms, 32 k-points, bands at 2 k-points, spin-polarised): 55 s on 16 vCPUs (AMD EPYC)."]}}